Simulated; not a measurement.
{"material": "amorphous Nb₀.₉Mg₀.₁O₂.₀₁N₀.₂₂ on GaN", "family": "amorphous insulators on GaN and silicon carbide", "design": {"channel": "GaN", "host": "Nb", "guest": "Mg", "share": 0.1, "nitrogen": 0.1}, "what": "one cell of amorphous Nb₀.₉Mg₀.₁O₂.₀₁N₀.₂₂", "formula": "Mg3Nb27N7O60", "method": "Quenched from the melt with the learned potential PET-MAD, which also gave the vibrations, and relaxed with its cell in r²SCAN (our DFT code). The gap with vibrations is from one snapshot, so its difference from the gap at rest is noisy. A gap is at Γ. It passes over one filled level for every 20 anions, and up to as many empty ones that are spread over fewer than ten atoms. The optical permittivity is from r²SCAN in VASP.", "check_against_measurements": {"summary": "Barriers for holes were compared with 18 photoemission values from three groups, mostly of simple oxides on GaN. A change of insulator within one group's values was 0.63 eV off, against 1.03 eV for predicting no change, but among the metal oxides alone it was hardly better than predicting no change. Barriers for electrons failed the same check (1.6 eV off, no better than no change), and oxynitrides, the interface's own dipole and the other properties are unchecked.", "properties": {"barrier for holes": {"bar": "missed, with an error in a change of 0.63 eV, where 0.5 was allowed and predicting no change gives 1.03", "least_change_taken_as_resolved": "0.65 eV"}}, "failed": {"barrier for electrons": "an error in a change of 1.63 eV, against a bar of 0.50 and 1.60 for predicting no change"}}, "known_limit": "Against 12 measured cases on GaN and SiC, ten of this method's conduction edges were within about 0.8 eV, as often high as low. MgO's was about 3 eV too low, and that of an oxide of Al and Ti 1.5 eV too high. So a change in the barrier for electrons between insulators was no better than predicting none.", "caveats": ["By our own rule, a cell is partly crystallised if its cations' strongest Bragg peak is over half a perfect crystal's. Glassy ones have 0.15 to 0.4 of it, and some lie between.", "The hybrid's gaps of these glasses can miss those of real films by about 2 eV either way. Silica's is 9.9 eV against a measured 8.9 (Afanas'ev and Stesmans, 2000), and MgO's barriers on GaN are 2.3 eV for holes and 0.1 for electrons, against a measured 1.2 and 2.8 (Supardan and colleagues, 2019)."], "quench_ps": 14.4, "partly_crystallised": false, "gap_ev": {"r2scan": 3.063, "hse06": 3.924, "dielectric_dependent_pbe0": 4.444, "dielectric_dependent_pbe0_with_vibrations": 4.269}, "cations": {"Mg": {"anions_around": 4.667, "median_bond_angstrom": 2.072}, "Nb": {"anions_around": 5.407, "median_bond_angstrom": 1.971}}, "largest_force_left_ev_angstrom": 0.039, "structure_from_learned_potential": {"lattice_angstrom": [[11.515, 0.0, 0.0], [0.0, 11.515, 0.0], [0.0, 0.0, 11.515]], "sites_fractional": [["Mg", 0.8543, 0.1363, 0.9445], ["O", 0.0618, 0.3484, 0.2201], ["N", 0.5631, 0.7443, 0.4244], ["O", 0.1142, 0.4561, 0.4292], ["Nb", 0.3827, 0.0199, 0.9753], ["Nb", 0.6469, 0.8414, 0.6999], ["Nb", 0.0217, 0.3327, 0.375], ["Nb", 0.5796, 0.7723, 0.2534], ["O", 0.3903, 0.8624, 0.926], ["O", 0.7545, 0.9571, 0.6544], ["O", 0.8964, 0.3292, 0.721], ["Nb", 0.8324, 0.151, 0.1978], ["O", 0.6176, 0.3441, 0.3661], ["O", 0.0778, 0.5332, 0.0848], ["O", 0.1925, 0.7845, 0.0966], ["Nb", 0.1505, 0.1332, 0.8252], ["Nb", 0.5177, 0.0751, 0.2071], ["O", 0.9322, 0.7594, 0.2295], ["Nb", 0.7114, 0.6824, 0.4527], ["O", 0.0104, 0.1057, 0.1848], ["O", 0.6183, 0.3724, 0.0216], ["O", 0.3597, 0.4209, 0.6446], ["O", 0.0915, 0.1872, 0.4104], ["O", 0.3804, 0.9732, 0.1483], ["O", 0.4812, 0.2206, 0.5759], ["Nb", 0.0196, 0.7604, 0.359], ["O", 0.6857, 0.0808, 0.4598], ["O", 0.8619, 0.2828, 0.3107], ["Nb", 0.5927, 0.221, 0.456], ["Nb", 0.5597, 0.2291, 0.9382], ["Mg", 0.2758, 0.5627, 0.6307], ["O", 0.9809, 0.1146, 0.8394], ["O", 0.6355, 0.8301, 0.8608], ["O", 0.7022, 0.2896, 0.5752], ["Nb", 0.39, 0.7989, 0.5141], ["Nb", 0.4046, 0.2883, 0.705], ["O", 0.1274, 0.6669, 0.6087], ["Nb", 0.1347, 0.8158, 0.7053], ["O", 0.7339, 0.5829, 0.9922], ["N", 0.2303, 0.0703, 0.9495], ["Nb", 0.2836, 0.8334, 0.2169], ["O", 0.6673, 0.1554, 0.2067], ["O", 0.0197, 0.9121, 0.4225], ["O", 0.2731, 0.6103, 0.9789], ["O", 0.925, 0.0618, 0.5852], ["O", 0.1729, 0.7382, 0.3185], ["Nb", 0.6289, 0.4921, 0.9128], ["O", 0.4581, 0.1696, 0.075], ["O", 0.9222, 0.4277, 0.9397], ["N", 0.9699, 0.8284, 0.7018], ["O", 0.8278, 0.9573, 0.8722], ["O", 0.4609, 0.1057, 0.8585], ["Nb", 0.0155, 0.4164, 0.8002], ["O", 0.0725, 0.5704, 0.8545], ["Nb", 0.9253, 0.9789, 0.7367], ["Nb", 0.3727, 0.6969, 0.8944], ["O", 0.1211, 0.4457, 0.6635], ["N", 0.6971, 0.7878, 0.1025], ["O", 0.7, 0.18, 0.8934], ["O", 0.4773, 0.1435, 0.3444], ["N", 0.5045, 0.3407, 0.8286], ["O", 0.7257, 0.5191, 0.4981], ["O", 0.8096, 0.0281, 0.0822], ["O", 0.4296, 0.7409, 0.1894], ["O", 0.1873, 0.9717, 0.2663], ["Nb", 0.8168, 0.6653, 0.1251], ["O", 0.7, 0.7092, 0.6362], ["Nb", 0.1007, 0.6596, 0.986], ["Mg", 0.7604, 0.4358, 0.3368], ["O", 0.1094, 0.2992, 0.8602], ["Nb", 0.709, 0.9136, 0.9953], ["N", 0.8499, 0.5011, 0.1826], ["Nb", 0.8189, 0.9919, 0.4839], ["O", 0.6971, 0.4696, 0.762], ["O", 0.509, 0.603, 0.9164], ["O", 0.9159, 0.4031, 0.493], ["Nb", 0.0616, 0.0489, 0.3214], ["O", 0.2598, 0.8594, 0.5993], ["O", 0.7969, 0.8346, 0.453], ["Nb", 0.0291, 0.5379, 0.5583], ["O", 0.1699, 0.7788, 0.8572], ["O", 0.942, 0.7081, 0.018], ["N", 0.719, 0.6608, 0.2857], ["O", 0.2678, 0.196, 0.7261], ["O", 0.3467, 0.6689, 0.7443], ["O", 0.1144, 0.9926, 0.7308], ["Nb", 0.7834, 0.4155, 0.6311], ["O", 0.9467, 0.6455, 0.4476], ["O", 0.5793, 0.9956, 0.0325], ["Nb", 0.9569, 0.4137, 0.1011], ["O", 0.5045, 0.8651, 0.6313], ["O", 0.8777, 0.2529, 0.0764], ["O", 0.5895, 0.9343, 0.2652], ["O", 0.3629, 0.8678, 0.3721], ["O", 0.3536, 0.6499, 0.5063], ["O", 0.9132, 0.5394, 0.6724], ["O", 0.8755, 0.048, 0.335]]}, "structure_after_r2scan": {"lattice_angstrom": [[11.39, -0.412, -0.025], [-0.412, 11.662, -0.195], [-0.025, -0.195, 11.476]], "sites_fractional": [["Mg", 0.856, 0.164, 0.9361], ["O", 0.0675, 0.3607, 0.2198], ["N", 0.5641, 0.7482, 0.4249], ["O", 0.1219, 0.4692, 0.4329], ["Nb", 0.3714, 0.0191, 0.9772], ["Nb", 0.6532, 0.833, 0.7187], ["Nb", 0.0288, 0.3398, 0.3719], ["Nb", 0.5775, 0.7697, 0.2538], ["O", 0.3714, 0.8678, 0.9204], ["O", 0.7548, 0.9494, 0.6376], ["O", 0.885, 0.3341, 0.719], ["Nb", 0.8433, 0.1479, 0.1904], ["O", 0.63, 0.3287, 0.3648], ["O", 0.0933, 0.5392, 0.0847], ["O", 0.1868, 0.7882, 0.1089], ["Nb", 0.1428, 0.1306, 0.8285], ["Nb", 0.5246, 0.0642, 0.2045], ["O", 0.9263, 0.7709, 0.2319], ["Nb", 0.7072, 0.6812, 0.4478], ["O", 0.0186, 0.1058, 0.1761], ["O", 0.6246, 0.3598, 0.0217], ["O", 0.3662, 0.429, 0.6576], ["O", 0.0971, 0.2001, 0.4065], ["O", 0.3771, 0.9688, 0.1498], ["O", 0.4691, 0.2233, 0.5652], ["Nb", 0.0002, 0.7765, 0.3695], ["O", 0.6928, 0.0814, 0.4589], ["O", 0.8695, 0.2769, 0.3066], ["Nb", 0.5976, 0.2143, 0.4598], ["Nb", 0.5622, 0.2172, 0.9345], ["Mg", 0.2782, 0.5638, 0.6428], ["O", 0.9672, 0.0856, 0.8478], ["O", 0.59, 0.7954, 0.8727], ["O", 0.6973, 0.2921, 0.5824], ["Nb", 0.3959, 0.8016, 0.5246], ["Nb", 0.4039, 0.2925, 0.6995], ["O", 0.1321, 0.6699, 0.6197], ["Nb", 0.1311, 0.8248, 0.7055], ["O", 0.7312, 0.5775, 0.9947], ["N", 0.2219, 0.0754, 0.9527], ["Nb", 0.2796, 0.8402, 0.2313], ["O", 0.6773, 0.1477, 0.1948], ["O", 0.0173, 0.9343, 0.4236], ["O", 0.286, 0.6486, 0.9752], ["O", 0.9275, 0.0665, 0.5838], ["O", 0.1562, 0.7591, 0.3335], ["Nb", 0.62, 0.477, 0.9134], ["O", 0.4656, 0.1587, 0.0741], ["O", 0.9233, 0.4293, 0.9402], ["N", 0.9654, 0.8308, 0.6726], ["O", 0.7866, 0.9071, 0.8401], ["O", 0.4541, 0.0964, 0.8576], ["Nb", 0.0155, 0.4134, 0.7952], ["O", 0.0875, 0.5636, 0.8558], ["Nb", 0.915, 0.9697, 0.7238], ["Nb", 0.4137, 0.7086, 0.8958], ["O", 0.1183, 0.4473, 0.6598], ["N", 0.7002, 0.787, 0.1064], ["O", 0.6992, 0.1696, 0.8822], ["O", 0.4833, 0.1309, 0.3417], ["N", 0.5117, 0.3292, 0.8278], ["O", 0.7221, 0.5199, 0.4995], ["O", 0.8132, 0.0299, 0.056], ["O", 0.4221, 0.7444, 0.1964], ["O", 0.1952, 0.9836, 0.274], ["Nb", 0.8157, 0.6603, 0.1219], ["O", 0.6967, 0.7096, 0.6393], ["Nb", 0.1128, 0.665, 0.9842], ["Mg", 0.7763, 0.4284, 0.3441], ["O", 0.09, 0.29, 0.8558], ["Nb", 0.7033, 0.9043, 0.9957], ["N", 0.8578, 0.5068, 0.189], ["Nb", 0.8225, 0.9921, 0.4767], ["O", 0.6909, 0.4797, 0.7595], ["O", 0.5002, 0.5722, 0.9328], ["O", 0.9125, 0.4117, 0.4806], ["Nb", 0.0677, 0.0594, 0.3166], ["O", 0.2721, 0.8613, 0.6159], ["O", 0.8109, 0.8288, 0.4427], ["Nb", 0.0312, 0.5456, 0.555], ["O", 0.1354, 0.7895, 0.8585], ["O", 0.9476, 0.6966, 0.0234], ["N", 0.7102, 0.6552, 0.2831], ["O", 0.266, 0.202, 0.7366], ["O", 0.3685, 0.675, 0.7507], ["O", 0.1141, 0.9976, 0.724], ["Nb", 0.7769, 0.43, 0.6319], ["O", 0.9455, 0.6467, 0.4529], ["O", 0.5738, 0.9808, 0.0295], ["Nb", 0.9634, 0.4267, 0.1009], ["O", 0.5192, 0.8658, 0.6394], ["O", 0.8902, 0.2579, 0.0779], ["O", 0.5937, 0.9316, 0.2641], ["O", 0.3656, 0.8695, 0.3851], ["O", 0.349, 0.6539, 0.5139], ["O", 0.9166, 0.541, 0.6749], ["O", 0.877, 0.0493, 0.3252]]}, "run_times": ["r²SCAN and HSE06 on the channel's crystal in our DFT code (4 atoms): 11 s on 16 vCPUs (Intel Xeon).", "melt, quench and vibrations of the glass with PET-MAD, 6 runs (97 atoms): 2,249 to 3,621 s each on 4 vCPUs (AMD EPYC).", "r²SCAN relaxation of the glass in our DFT code, 6 runs (97 atoms): 188 to 632 s each on 16 vCPUs (Intel Xeon).", "levels of the glass in our DFT code, once with HSE06 and twice with dielectric-dependent PBE0, 6 runs (97 atoms): 363 to 1,350 s each on 16 vCPUs (Intel Xeon).", "melt and quench of the insulator on the channel with PET-MAD, 10 runs (284 atoms): 697 to 2,693 s each on 16 vCPUs (AMD EPYC, Intel Xeon).", "r²SCAN relaxation of the stack in our DFT code, 10 runs (374 atoms): 374 to 1,761 s each on 16 vCPUs (Intel Xeon)."]}